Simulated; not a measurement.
{"formula": "KLaS2", "space_group": "R-3m", "property": "infrared spectrum", "method": {"name": "r²SCAN+rVV10, from the harmonic vibrations at Γ and the Born charges, with the response to a field in r²SCAN", "program": "dft", "known_error": "In our tests of r²SCAN on 200 measured infrared and Raman lines of 41 crystals, half of the frequencies were within 1.6% and nine in ten within 7%, soft ones worst, but no intensity was compared with a measurement."}, "notes": ["By symmetry, the optical modes are A1g + Eg, seen in Raman spectra alone; and 2A2u + 2Eu, seen in infrared spectra alone.", "Only a few kinds of bond are examined in naming a mode's motion, so it may also stretch others.", "The lines are at their harmonic, transverse frequencies. Stability away from Γ wasn't calculated. Intensities are areas, averaged over directions and for a mole of the formula as it's written. A relative one has the largest as 100, and is null where symmetry forbids the line. Brackets give the direction of the field that is absorbed. Only the main shares of the kinetic energy are given.", "The remaining notes are on the crystal's structure and ground state.", "The gap in r²SCAN+rVV10 is typically 20 to 30% too narrow, by our tests."], "values": {"infrared_active_lines": 4, "strongest_line_cm-1": 174, "its_intensity_km_per_mol": 1212, "total_intensity_km_per_mol": 1517, "highest_polar_longitudinal_frequency_cm-1": 294, "lines": [{"frequency_cm-1": 101, "symmetry": "Eu (⊥ c)", "relative_intensity": 0, "raman_active": false, "kinetic_energy": "K 76%, La 24%"}, {"frequency_cm-1": 159, "symmetry": "A2u (∥ c)", "relative_intensity": 8, "raman_active": false, "kinetic_energy": "K 83%"}, {"frequency_cm-1": 174, "symmetry": "Eu (⊥ c)", "relative_intensity": 100, "raman_active": false, "kinetic_energy": "S 73%, La 19%", "motion": "stretches La–S"}, {"frequency_cm-1": 194, "symmetry": "Eg", "relative_intensity": null, "raman_active": true, "kinetic_energy": "S 100%", "motion": "stretches La–S"}, {"frequency_cm-1": 221, "symmetry": "A2u (∥ c)", "relative_intensity": 16, "raman_active": false, "kinetic_energy": "S 64%, La 35%", "motion": "stretches La–S"}, {"frequency_cm-1": 246, "symmetry": "A1g", "relative_intensity": null, "raman_active": true, "kinetic_energy": "S 100%"}]}, "structure": {"cell": {"a": 4.273, "c": 21.747}, "sites": [["K", "3a", 0, 0, 0], ["La", "3b", 0, 0, 0.5], ["S", "6c", 0, 0, 0.2374]], "relaxed_in": "r²SCAN+rVV10", "starting_structure": "a measured one from the Crystallography Open Database"}, "ground_state": {"method": "r²SCAN+rVV10", "program": "dft", "energy_above_hull_meV_per_atom": 0, "magnetic_order": "none"}, "notes_on_the_results": {"notes": ["The Born charges, as means over directions and each element's atoms, are 1.21 for K, 3.63 for La and −2.42 for S. A line's dipole needn't follow from the mean Born charges, since their principal values run from 1.02 to 1.58 for K, from 2.09 to 4.41 for La and from −2.71 to −1.83 for S."]}, "run_times": {"this_property": ["r²SCAN+rVV10 finite-difference Γ-point phonons with their ground state (4 atoms, 108 k-points): 10 s on 4 vCPUs (AMD EPYC).", "r²SCAN DFPT permittivity and Born charges with their ground state (4 atoms, 108 k-points, further k-points of its own for the field's response): 13 s on 4 vCPUs (AMD EPYC).", "Together these used 92 vCPU-seconds."]}}